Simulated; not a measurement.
{"formula": "CuCmO2", "space_group": "R-3m", "property": "band gap", "method": {"name": "HSE06, without phonons or spin–orbit coupling, but for the values that name the coupling", "program": "dft", "known_error": "We have no test on such magnets, and in our tests on four magnetic dioxides of actinides HSE06 missed the measured gap by 0.3 eV on average."}, "notes": ["Whether the gap is direct is judged in the zone of the magnetic cell, which is 4 times as large as the crystal's primitive cell and folds its bands.", "That is with the moments along c, and is only an estimate, since a magnet's band edges may be other states in the two methods.", "The remaining notes are on the crystal's structure and ground state.", "Nearly all the compounds of Cm from which the hull is built are copies of like elements' compounds, so a missing competing phase is likelier than usual.", "r²SCAN binds monovalent Cu in oxides too weakly against divalent Cu and the metal, by about 0.1 eV for each Cu atom in our test against measurement. So it makes Cu₂O unstable against CuO and Cu, though the real one is stable.", "A non-collinear magnetic order, of which none was calculated, may be lower.", "r²SCAN can choose the wrong magnetic order, or give one to a crystal that really has none."], "structure": {"cell": {"a": 3.696, "c": 17.047}, "sites": [["Cu", "3a", 0, 0, 0], ["Cm", "3b", 0, 0, 0.5], ["O", "6c", 0, 0, 0.1056]], "relaxed_in": "r²SCAN", "starting_structure": "a guess, made by putting other elements into another crystal's structure, with its cell estimated from like compounds, by learned potentials and a fit to DFT's volumes"}, "values": {"band_gap_eV": 3.72, "gap_type": "indirect", "least_direct_gap_eV": 3.92, "band_gap_with_spin_orbit_eV": 3.47}, "ground_state": {"method": "r²SCAN", "program": "dft", "energy_above_hull_meV_per_atom": 44, "band_gap_eV": 2.46, "band_gap_with_spin_orbit_eV": 2.21, "magnetic_order": "antiferromagnetic"}, "notes_on_the_results": {"notes": ["The gap with spin–orbit coupling is HSE06's, less the 0.25 eV that the coupling takes from the gap in r²SCAN on this structure."]}, "run_times": {"this_property": ["HSE06 single point with band energies (16 atoms, 36 k-points, bands at 8 k-points, spin-polarised): 6.6 min on 16 vCPUs (Intel Xeon)."]}}